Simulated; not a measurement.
{"material": "amorphous Si₂₈Sb₁₄Ge₁₂Se₄₆", "nominal_atomic_percent": {"Ge": 12.0, "Sb": 14.0, "Se": 46.0, "Si": 28.0}, "how_its_cells_were_made": "A learned potential (a NEP) cooled 6 melts of about 100 atoms (starting temperature 1200 K) at 0.7 K/ps, under 0.3 GPa, and another, PET-MAD, annealed them. VASP, in r²SCAN+rVV10 without spin, then relaxed each glass's atoms and volume at 0 K. The melts were cooled under a load, which was chosen to bring six trial glasses near their measured densities. So fast a quench leaves more disorder than a real glass has, and the composition may really crystallise or unmix.", "cell": "Number 1 of 6. One cell's values scatter about the glass's.", "atoms_in_the_cell": {"Ge": 12, "Sb": 14, "Se": 46, "Si": 28}, "structure": {"method": "A learned potential's quench, last relaxed in r²SCAN+rVV10 by our DFT code.", "cubic_cell_side_angstrom": 14.256, "positions_angstrom": {"Ge": [[4.64, 7.17, 13.35], [8.76, 11.39, 7.31], [7.49, 1.56, 12.93], [11.53, 13.55, 6.61], [11.05, 11.69, 8.07], [5.14, 4.94, 14.2], [6.9, 3.93, 12.83], [7.52, 13.07, 3.64], [9.86, 1.91, 13.58], [11.03, 3.61, 12.04], [0.68, 11.79, 12.15], [0.77, 8.22, 13.57]], "Sb": [[7.17, 13.42, 8.15], [11.4, 0.74, 2.9], [9.19, 6.61, 5.59], [1.3, 5.77, 10.57], [11.32, 12.45, 10.55], [11.42, 12.41, 4.2], [8.2, 12.61, 1.1], [1.63, 2.9, 10.78], [13.29, 6.28, 14.16], [8.67, 11.98, 11.7], [8.28, 0.38, 10.63], [7.34, 9.32, 8.33], [10.68, 13.83, 0.38], [6.35, 11.4, 10.06]], "Se": [[12.31, 1.96, 10.68], [6.49, 5.36, 8.92], [6.06, 8.4, 11.83], [9.72, 4.1, 6.1], [9.76, 3.41, 1.23], [13.54, 2.54, 14.02], [1.53, 11.0, 5.39], [9.72, 6.36, 3.02], [2.38, 0.99, 0.1], [8.5, 9.5, 4.17], [5.2, 10.89, 5.4], [3.34, 13.11, 7.89], [7.74, 1.02, 4.55], [5.16, 3.77, 4.54], [8.1, 8.69, 0.53], [9.51, 3.92, 10.09], [11.49, 9.33, 1.59], [11.63, 7.13, 6.24], [13.84, 14.12, 6.67], [0.48, 13.47, 10.45], [3.34, 5.08, 7.63], [9.22, 8.38, 9.92], [4.18, 3.47, 11.14], [4.77, 12.95, 14.04], [1.6, 4.55, 2.13], [10.29, 1.13, 7.51], [12.72, 10.34, 7.0], [0.58, 8.24, 2.87], [5.72, 1.96, 1.53], [2.04, 11.44, 1.66], [1.77, 2.39, 5.47], [12.9, 4.05, 4.17], [14.03, 0.38, 2.78], [4.14, 7.08, 3.19], [13.41, 4.19, 7.62], [3.6, 9.34, 8.22], [13.72, 12.78, 13.95], [6.68, 5.44, 1.74], [13.13, 5.76, 11.57], [2.96, 10.81, 11.88], [4.02, 0.21, 4.45], [5.58, 9.93, 1.63], [0.3, 8.91, 9.85], [11.67, 9.47, 12.15], [1.35, 6.24, 5.49], [4.84, 1.95, 7.8]], "Si": [[11.39, 8.0, 13.92], [0.2, 0.58, 0.56], [1.95, 6.48, 3.3], [9.49, 8.53, 2.33], [1.5, 2.88, 13.38], [4.76, 3.91, 8.99], [3.73, 3.27, 6.29], [6.48, 0.13, 0.36], [2.38, 6.62, 12.81], [5.69, 1.66, 3.8], [4.06, 8.29, 1.23], [11.85, 4.86, 6.07], [3.37, 11.14, 6.73], [13.94, 9.6, 11.96], [9.22, 7.05, 13.65], [4.3, 11.78, 1.72], [9.02, 11.65, 4.86], [10.75, 0.64, 9.75], [2.64, 4.78, 0.07], [1.87, 9.18, 1.22], [8.06, 7.23, 11.55], [2.18, 10.23, 9.79], [1.46, 12.2, 8.86], [5.14, 12.59, 3.79], [8.37, 4.94, 0.26], [0.36, 4.18, 5.66], [7.69, 5.01, 10.84], [0.13, 11.91, 6.98]]}}, "density": {"method": "The volume that VASP's r²SCAN+rVV10 gave after the learned potential's quench.", "known_error": "It was about 4% under the measured density in 32 chalcogenide glasses and films.", "g_per_cm3": 4.01}, "thermal_conductivity": {"method": "Calculated by the harmonic theory of Allen and Feldman, in r²SCAN+rVV10 without spin, by our plane-wave PAW DFT code. That relaxed the cell's atoms again at its volume, to 0.003 eV/Å, and found its force constants by perturbation theory, at 300 eV and Γ. They were interpolated to 4×4×4 wavevectors, with the long-ranged forces of the Born charges. A mode's diffusivity sums its couplings to the others by the heat flux, and we gave that sum's delta function a Gaussian's standard deviation of 0.5 meV, which is four spacings of the lower half of the modes. The modes have Bose–Einstein statistics, and the structure is frozen at every temperature. Anharmonicity, the long free paths of sound waves, any electrons' heat and a film's interfaces are left out.", "known_error": "It usually reads low, and it failed its check on changes. For about 35 chalcogenide glasses and films at room temperature, it gave a median of about 0.75 of the measured value, and 0.6 to 1.15 for eight in ten. Most bulk selenides read about 0.7, as did Ge₂Sb₂Te₅, the best-measured film, while one laboratory's films and two Te-rich glasses mostly read high. It followed the changes among bulk Ge–Ga–Se glasses, but among like tellurides it did worse than assuming none. Other temperatures are unchecked, and many such glasses soften or crystallise below 600 K.", "at_300_k_w_per_m_k": 0.155, "along_x_y_and_z_at_300_k_w_per_m_k": [0.158, 0.157, 0.151], "by_temperature_w_per_m_k": {"100 K": 0.132, "150 K": 0.144, "200 K": 0.15, "250 K": 0.153, "300 K": 0.155, "400 K": 0.158, "500 K": 0.159, "600 K": 0.16}}, "dielectric_response": {"method": "Perturbation theory in r²SCAN+rVV10 by our DFT code, on one shifted k-point, with the ions' part from the harmonic modes at Γ. One soft mode can dominate that part in a cell.", "known_error": "These weren't checked against measurements, and defect levels in a quenched cell's gap can inflate them. In 99 chalcogenide cells the electronic constant was a median 6% above that of a method in VASP, and the static one 9%. In this cell, the program warned that the k-points may be too few for this response.", "electronic_dielectric_constant": 8.01, "static_dielectric_constant": 10.0, "mean_born_charges_e": {"Ge": 0.86, "Sb": 0.44, "Se": -1.42, "Si": 1.75}}, "run_times": ["r²SCAN+rVV10 relaxation, perturbation theory with a field and Allen–Feldman sums in our DFT code (100 atoms): 826 s on 16 vCPUs (AMD EPYC)."]}